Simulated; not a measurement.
{"formula": "BaFe2(P2O7)2", "space_group": "C2/c", "property": "Bader charges", "method": {"name": "r²SCAN+U (U = 2.5 eV on Fe), with Bader's analysis of the density", "program": "our DFT code", "known_error": "In our tests on over 100 crystals, our DFT code's and VASP's mean charges of an element differed by 0.01 e in the median, and by about 0.3 e at most, in perchlorates, where our DFT code's match a calculation with all the electrons."}, "notes": ["Sites are numbered by element in the order of the structure's list, and are given only where an element's atoms differ by 0.05 e or more.", "A Bader charge is not an oxidation state: in a salt it's usually smaller, and in an alloy it also counts how the atoms share the space.", "Our own script averages the atoms' charges, and gives any maximum of the density on a bond between two like atoms of a non-metal or metalloid to those atoms.", "The remaining notes are on the crystal's structure and ground state.", "A real form can lie above another if it is made at high pressure or temperature. DFT can also misrank two forms, as r²SCAN puts rutile above anatase, and hcp Co above bcc.", "In our tests on oxides, the gap in r²SCAN with a U missed measured ones by 0.5 eV on average, and was about as often too wide as too narrow.", "r²SCAN+U can choose the wrong magnetic order, or give one to a crystal that really has none."], "caution": "The crystal's structure or ground state is in some doubt; see the notes after the results.", "structure": {"cell": {"a": 10.64, "b": 10.485, "c": 9.71, "beta": 103.21}, "sites": [["Ba", "4c", 0.25, 0.25, 0], ["Fe", "4a", 0, 0, 0], ["Fe", "4e", 0, 0.4506, 0.25], ["P", "8f", 0.0596, 0.3096, 0.5571], ["P", "8f", 0.2194, 0.0436, 0.2992], ["O", "8f", 0.0217, 0.1739, 0.5848], ["O", "8f", 0.0336, 0.4014, 0.8941], ["O", "8f", 0.0654, 0.3304, 0.4051], ["O", "8f", 0.1261, 0.0821, 0.1631], ["O", "8f", 0.1556, 0.0078, 0.4176], ["O", "8f", 0.1821, 0.4421, 0.2146], ["O", "8f", 0.1999, 0.3262, 0.6589]], "relaxed_in": "r²SCAN+U (U = 2.5 eV on Fe)", "starting_structure": "a measured one from the Crystallography Open Database"}, "values": {"mean_charges_e": {"Ba": 1.71, "Fe": 2.09, "P": 3.88, "O": -1.53}, "charges_of_unlike_sites_e": {"O1": -1.51, "O2": -1.53, "O3": -1.49, "O4": -1.52, "O5": -1.52, "O6": -1.52, "O7": -1.6}, "mean_basin_volumes_Å3": {"Ba": 24.3, "Fe": 7.6, "P": 2.8, "O": 15.2}}, "ground_state": {"method": "r²SCAN+U", "program": "our DFT code", "energy_above_hull_meV_per_atom": 8, "magnetic_order": "ferrimagnetic"}, "notes_on_the_results": {"notes": ["The remaining notes are on the crystal's structure and ground state.", "The crystal lies 8 meV per atom above another structure of this formula, a measured one (COD 1562446) in space group P-1.", "Its opposed Fe moments are equal, as in an antiferromagnet, and it counts as ferrimagnetic only because no symmetry relates their sites."]}, "run_times": {"this_property": ["Our DFT code, r²SCAN+U single point with Bader charges (42 atoms, 96 k-points, spin-polarised): 1.8 min on 16 vCPUs (AMD EPYC)."]}}